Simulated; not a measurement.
{"film": "amorphous In–Sn oxide (In:Sn = 5:1)", "defect": "an oxygen vacancy", "series": "Oxygen vacancies in amorphous In–Sn oxide (In:Sn = 5:1), from site to site", "method": "Plane-wave PAW DFT in our DFT code, at the one k-point (¼, ¼, ¼) and at the film's own fixed lattice. r²SCAN found the structures, with the middle of a smooth cutoff at 330 eV in the searches and then at 540 eV. HSE06, DD-PBE0 and HISS are single points at those structures, at 510 eV. DD-PBE0 has 1/ε∞ = 0.242 of exact exchange, by the film's calculated ε∞, and HISS is a double range-separated hybrid. An even number of electrons was relaxed without spin, and then tested for a lower magnetic state in r²SCAN, but in the hybrids only at saddles with a narrow gap. \"HSE06, relaxed\" is no single point, but has each structure converged again in HSE06. At each charge DFT relaxed starting structures about the site, and for a full shell that stayed there a learned potential proposed more. The lowest form at the site was taken, which needn't be the lowest in the cell. Where hops were searched, it then settled, step by step, into any lower minimum that it reaches with its electrons kept, either over less than 0.2 eV or, if that minimum is no hop away, by a way no higher than its lowest hop. Values are for the settled form unless they say otherwise. A vacancy lies at that O site of the perfect film which is left over when all O are matched to those by the least movement, so it can move while trapped electrons stay on some of the same metals. An ionised one often settles at another site, and its main level then includes that move. Annealing, which wasn't done, would let an ionised one find lower sites and the glass close up further about it, and so raise its levels. Where no other start held two electrons, some moved metals or an O by 1 to 3 Å to make room for them, and how fast such a form arises is unknown. A formation energy has the Fermi level at the conduction edge, counts O from ½O₂ and H from ½H₂ at rest, and has Kumagai and Oba's correction for a charge's images. A level (q/q′) is the Fermi level at which those charges tie. Levels are counted from the same method's conduction edge in the perfect cell, with its atoms at rest, so a negative one is in the gap and a positive one in the band. That edge is at Γ, from a 2×2×2 mesh. Electrons that spread over more than a quarter of the atoms are the band's, and give no value. Atoms' shares and charges, lengths and harmonic wavenumbers are r²SCAN's. A free energy adds the ideal gas and three modes for each atom that comes or goes, and no other change in the film's vibrations or edges. To see whether the glass itself had relaxed, each full shell's form was undone, with any missing O put back in the best of up to 25 holes. A form one hop away wasn't, and may include such a gain. It's the end of one of the lowest few hops, and others may end lower. A metal counts as bonded to O and to H within 2.65 and 2.45 Å for In and 2.6 and 2.35 Å for Sn. A bond to O is broken or made if it passes that by 0.15 Å on both sides. Coordinates are in Å from the O, the vacant site, the H or the middle of two H.", "film's_making": "The film is modelled by 6 cubic and periodic cells of 155 atoms, with no surface and no hydrogen of their own. They're fully oxidised (In at +3, Sn at +4), so no cation dopes them, and they have no carriers. A learned potential cooled each from a melt, at 30 K/ps from 1,900 to 700 K, at no pressure. Its cations began mixed at random, and cells so small can't show whether they would separate. 3 more of this film's cells were dropped for beginning to crystallise. r²SCAN relaxed the cells to zero pressure, though a cube keeps a shear stress, mostly of 1 to 2 GPa, and aged them: it put a vacancy (neutral, and +2) or a proton at each O, or a hydride beside each metal atom, relaxed, undid that and relaxed again, and kept forms that were over 0.04 eV lower with no O–O or metal–metal bond. A wider search can still find lower ones. A sputtered or ALD film isn't made so, and its structure may differ.", "known_errors": "A random sample of defects was repeated, across some tens of amorphous oxides of In or Sn with various other cations. At the same structures, 34 r²SCAN levels differed in VASP by 0.03 eV, and 70 formation energies by 0.05 (root mean squares; 2 and 4% of the gap). From each method's conduction edge, 136 levels lay on average 0.53 eV higher in r²SCAN than in the RPA with G₀W₀'s edge, and 0.38 higher in HSE06 (20 and 14% of G₀W₀'s gap). DD-PBE0's and HISS's differed from the RPA's by 2 and 4% of it (root mean squares), though their gaps are 19 and 23% wider. None of those was a one-electron level, or that of a hydroxyl's own search. The following tests are of the same methods in amorphous In–Ga–Zn oxides, and not in this film. At 34 sites r²SCAN's search was repeated with twice the effort and another seed. Of their 60 forms, 49 kept their energy within 0.05 eV. Seven came out lower, by up to 0.4 eV (about 30% of r²SCAN's gap), and four higher, by up to 0.75. Forms in five compositions were relaxed again in cells eight times as large, in r²SCAN at the lower cutoff and with no new search. Some bare vacancies then gave their electrons to the band, and fell by 0.4 to 1.5 eV (30% of r²SCAN's gap or more), so the small cell can hold forms that a film wouldn't. They were all three neutral ones whose filled level lay within 0.3 eV of the conduction edge, three of 13 from there to 0.7, and seven of nine at +1 within 0.6, but none of 13 deeper forms. With electrons kept at the defect, 39 levels moved by 0.05 eV (root mean square; 4% of that gap), and 81 formation energies by 0.06, but 20 others, in which more than five atoms move over 0.5 Å, by 0.18 (15%). Where the ionised vacancy barely stays at its site, how far it settles depends on the search. ", "lab_check": "Nothing that this method gives for defects in this film has been checked against measurements. Against six measured amorphous oxides with Sn or Mg, HSE06's gaps were on average 31% too narrow, and HISS's and DD-PBE0's 12 and 15% off (root mean squares). What follows is of the same method in oxides of In, Ga and Zn alone. We found no measured thermodynamic level or formation energy of this defect in an amorphous film, so those and their trends with composition are unchecked. In crystalline ZnO, each method makes the vacancy deep, with no stable +1 charge, as is observed. Its filled level's depth there was 32% (1.0 eV) less than its absorption peak's energy in HSE06, which misses our bar of 0.8 eV, and 9 to 11% less in DD-PBE0 and HISS. With no bar set, 53 neutral vacancies' filled levels in amorphous InGaZnO₄ were compared with the mean optical depths of states in two sorts of transistor, which were put down to vacancies only by comparison with DFT. On average HSE06's were 17 and 31% too shallow, DD-PBE0's 36 and 13% too deep, and HISS's within 15%. HSE06's gap of amorphous InGaZnO₄ is 21% under measured ones, and DD-PBE0's and HISS's are 8 to 9% over.", "cell": {"atoms": "In50 Sn10 O95", "side_Å": 12.63, "film's_density_g/cm³": 6.92}, "site": "cell 1, site 150 (In3Sn), an O that was chosen at random, apart from its cell's others", "that_O_in_the_perfect_film": {"its_metals_(and_how_many_O_each_has)": "In at 2.09 Å (6 O), In at 2.19 Å (5 O), Sn at 2.24 Å (6 O), In at 2.43 Å (7 O)", "Bader_charge_e": -1.31, "electron's_potential_energy_over_the_mean_at_O_eV": 0.57, "atoms_within_3.5_Å_xyz": "O 0.00 0.00 0.00; In 1.06 -1.77 -0.34; In -1.44 1.61 -0.34; Sn -0.52 -0.05 2.18; In 1.92 1.42 0.47; O 0.04 -1.97 1.76; O 0.38 2.66 -0.29; O -1.04 1.80 1.77; O 1.47 0.49 2.27; O 2.91 -0.57 -0.05; O -2.44 -0.65 1.55; O -0.07 1.44 -2.81; In -2.08 -2.45 0.58; O 1.68 -1.49 -2.46; O -0.65 -3.26 -0.73; O -2.94 0.78 -1.53"}, "cell's_gap_eV": {"r²SCAN": 0.79, "HSE06": 1.71, "DD-PBE0": 2.32, "HISS": 2.64, "HSE06, relaxed": 1.78}, "calculated_static_permittivity_in_the_correction": 17.0, "charges": [{"charge": "+2", "starting_structures": "21, of which 21 went to another place or bonding", "has_settled_at_another_O_site": {"its_metals_(and_how_many_O_each_has)": "In at 2.10 Å (5 O), In at 2.12 Å (7 O), In at 2.19 Å (6 O), In at 2.21 Å (6 O)", "Bader_charge_e": -1.25, "electron's_potential_energy_over_the_mean_at_O_eV": 0.48}, "from_the_chosen_site_Å": 2.7, "film's_change": {"furthest_move": "O by 2.38 Å", "move_over_0.5_Å": "3 O and 1 In", "bonds_broken": "2 In–O", "bonds_made": "5 In–O and 1 Sn–O"}, "atoms_within_3.5_Å_xyz": "O 1.44 0.96 -0.20; In 1.68 -1.12 0.66; O -1.22 -0.57 1.85; O -0.17 -2.34 0.22; In 1.01 0.33 -2.13; In 0.45 2.04 1.32; O -0.93 1.44 -2.13; O -0.36 -1.19 -2.57; In -2.60 -1.28 0.37; O 1.82 0.67 2.34; O 2.68 -0.96 -1.48; O -3.17 0.81 0.27; O 1.25 -2.05 2.49; O -0.48 3.45 -0.23", "formation_energy_eV": {"r²SCAN": 0.21, "HSE06": 0.21, "DD-PBE0": 0.77, "HISS": 1.29, "HSE06, relaxed": 0.2}, "of_which_the_images'_correction_in_r²SCAN_eV": 0.34, "to_add_for_a_free_energy_eV": {"for its O, against 0.2 bar of O₂": {"100 °C": -0.38}}}, {"charge": "+1", "starting_structures": "1, of which 1 gave electrons to the conduction band", "no_form": "r²SCAN found none here, and the hybrids weren't tried."}, {"charge": "0", "starting_structures": "57, of which 53 gave electrons to the conduction band and 4 went to another place or bonding", "no_form": "r²SCAN found none here, and the hybrids weren't tried."}], "level_(+2/0)_from_the_conduction_edge_eV": "None was found: in r²SCAN no starting structure held further electrons at the defect while that stayed at its site, so there it's a shallow donor.", "note_on_the_runs": "A run of rough relaxations has up to four, with the time of all and the steps of the longest.", "run_times": ["rough r²SCAN relaxations of a search, in our DFT code, 25 runs (154 to 155 atoms): 76 to 1,723 s each on 4 vCPUs (AMD EPYC, Intel Xeon).", "r²SCAN relaxation and single point, in our DFT code, 2 runs (154 to 155 atoms): 174 to 210 s each on 8 vCPUs (AMD EPYC).", "single points in HSE06, DD-PBE0, HISS, with the search for lower states, in our DFT code, 2 runs (154 to 155 atoms): 49 to 51 s each on one H100.", "HSE06 relaxation and single point, in our DFT code, 2 runs (154 to 155 atoms): 20 to 21 s each on one H100.", "the molecule O₂ in each method, in our DFT code (2 atoms): 290 s on 8 vCPUs (AMD EPYC).", "r²SCAN force constants by finite differences, in our DFT code (155 atoms): 178 s on 8 vCPUs (AMD EPYC).", "single points in r²SCAN, HSE06, DD-PBE0, HISS, with the search for lower states, in our DFT code (155 atoms): 1,878 s on 32 vCPUs (AMD EPYC).", "single points in HSE06, with the search for lower states, in our DFT code (155 atoms): 1,528 s on 32 vCPUs (Intel Xeon)."]}